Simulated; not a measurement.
{"formula": "BaPtP", "space_group": "P2_1/c", "property": "plasma frequency and Fermi velocity", "method": {"name": "r²SCAN+rVV10", "program": "The DFT code and BoltzTraP2 26.3.1", "known_error": "In our tests on 28 metals, its plasma frequencies missed the measured ones by 13% in the median and were mostly too high, most of all in the magnets Fe and FeSn, at 1.7 and 2.6 times the measured."}, "notes": ["BoltzTraP2 interpolated the bands from 4069 irreducible k-points. The sums over the Fermi surface are at 300 K, without spin–orbit coupling. The plasma frequency is Drude's, unscreened. All electrons are taken to have one mean free path λ, which isn't calculated. Correlations that make electrons heavier are left out."], "caution": "Some of these results are doubtful; see the notes after them.", "structure": {"cell": {"a": 6.251, "b": 7.673, "c": 7.802, "beta": 127.38}, "sites": [["Ba", "4e", 0.1364, 0.0267, 0.3229], ["Pt", "4e", 0.4985, 0.6251, 0.3766], ["P", "4e", 0.4015, 0.6734, 0.6241]], "relaxed_in": "r²SCAN+rVV10", "starting_structure": "a guess, made by putting other elements into another crystal's structure, and relaxing or resizing it with learned potentials"}, "values": {"plasma_frequency_eV": 0.74, "rms_fermi_velocity_1e5_m_per_s": 3.41, "resistivity_times_mean_free_path_1e-16_ohm_m2": 323, "lowest_plasma_frequency_eV": 0.25, "highest_plasma_frequency_eV": 0.91, "resistivity_times_mean_free_path_along_best_axis_1e-16_ohm_m2": 212, "resistivity_times_mean_free_path_along_worst_axis_1e-16_ohm_m2": null}, "ground_state": {"method": "r²SCAN+rVV10", "program": "dft", "energy_above_hull_meV_per_atom": 20, "magnetic_order": "none"}, "notes_on_the_results": {"notes": ["The plasma frequency is 0.91 eV at 7° from c, 0.86 along b and 0.25 at 7° from the normal to the bc plane, with a root mean square of 0.74. On their own k-mesh, these sums have 0.044 states per eV and atom at the Fermi level.", "The resistivity times λ is 212 × 10⁻¹⁶ Ω m² at 7° from c, 245 along b and 2100 at 7° from the normal to the bc plane, with a harmonic mean of 323. A product of over 999 isn't given as a value, since it is only rough, and the k-mesh's noise can make it far too low.", "In this method it has few carriers, whose number rests on a slight overlap of the bands, so these figures are only rough.", "The remaining notes are on the crystal's structure and ground state.", "The crystal lies 20 meV per atom above another structure of this formula, one from the Materials Project in space group P2_13.", "The ground state's bands, in r²SCAN+rVV10, touch or overlap only slightly, and that functional can close a real gap."]}, "run_times": {"this_property": ["r²SCAN+rVV10 single point with band energies, 11 runs (12 atoms, 150 k-points): from 15 s (bands at 84 k-points) to 53 s (bands at 1,356 k-points) on 16 vCPUs (AMD EPYC), summing to 5.7 min.", "BoltzTraP2, band interpolation and Boltzmann transport, 4 runs (12 atoms, 4 bands): from 2 s (84 irreducible k-points) to 9 s (1,411 irreducible k-points) on 4 vCPUs (AMD EPYC), summing to 17 s.", "BoltzTraP2, band interpolation and Boltzmann transport (12 atoms, 4 bands, 4,069 irreducible k-points): 36 s on 32 vCPUs (AMD EPYC).", "Together these used 1.9 vCPU-hours."]}}